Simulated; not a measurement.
{"step": "Ta(CH3)2NCl2* → Ta(CH3)2Cl2* + N*", "face": "ε-TaN(10-11)", "about": "Part of a network of reactions for the thermal atomic layer deposition of TaN on itself. The slab was cut from the crystal at rev-vdW-DF2's lattice (a = 5.210, c = 2.913 Å), and is 9.2 Å thick, with its lowest 58% of atoms held and N outermost. In rev-vdW-DF2 it had the lowest surface energy of 12 endings with the film's own formula, of 4 low-index faces that aren't polar, each in its smallest cell. In rev-vdW-DF2's tests of this slab with Cl, CO and an adatom, a finer k-mesh than the energies' moved an energy of adsorption by up to 0.02 eV (0.7%), a wider cell (where the site was the same) by 0.006 eV (0.3%), and more held layers by 0.03 eV (1.1%), where the percentages are of those energies' mean size. Vibrations are taken on a rigid slab, so by the reduced mass the stretch of a bond to one of its N, other than H's, can be a quarter or more too low. The film is taken to be this form of the crystal, though it may grow in another, or be amorphous.", "method": "Plane-wave PAW DFT in our DFT code. rev-vdW-DF2 made the structures and vibrations, from starts that learned potentials proposed, and r²SCAN+rVV10, optB88-vdW and RPBE are single points on those structures. optB88-vdW is close kin to rev-vdW-DF2, so their agreement shows little, and RPBE has no dispersion, so it binds large fragments too weakly. A star marks what is adsorbed. Each fragment is alone in its cell on a clean face, where a film that grows is crowded and rough. Energies are electronic, with no zero-point energy unless they say so. The slab is Ta48N48, with its lowest 56 atoms held, in a cell of 1.12 nm² by 27.5 Å, with a dipole correction. Its k-mesh is 2×2 shifted for structures and 3×3 shifted for energies, which are extrapolated from a Gaussian smearing of 0.2 eV. Each energy had a search for lower electronic states. rev-vdW-DF2's also tested for a magnet, and the other methods have spin only where it found one. Wavenumbers are with the slab held still, so by the reduced mass the stretch of a bond to one of its atoms is too low, by up to about half where that atom is much the lighter. Reactants and products are each at their lowest found, and apart, from runs that aren't among those timed here. Atoms count as bonded within 1.22 times the sum of their covalent radii plus 0.1 Å, and hollows of different stacking aren't told apart.", "search": "The learned potential PET-MAD began 18 scans and 40 guesses with the bonds half made, and refined the lowest, which it also tried at 24 other places. Another learned potential climbed from 32 copies of the lowest tops. DFT tried 2 of the lowest paths, and a lower one may exist. Moves between sites and conformers are taken to be faster than the step. One calculator jumped between all these structures, which is the likely cause of any warning on its trajectory's energy.", "known_errors": ["Against 15 barriers of small molecules on Ru, Rh, Ir and NiAl, derived from measurements (three are those of functionals that match molecular beams, one of them RPBE), the mean absolute error was 0.41 eV (46% of the mean size) in rev-vdW-DF2, 0.50 (55%) in r²SCAN+rVV10, 0.35 (39%) in optB88-vdW and 0.16 (18%) in RPBE. On average rev-vdW-DF2 put the 7 from the gas 0.56 eV (77%) too low, the 5 splittings on the surface 0.29 eV (31%) too low and the 3 recombinations 0.28 eV (22%) too high. In rev-vdW-DF2, 29 differences between them of over 0.2 eV (0.87 on average) were 58% off, and 86% had the right sign. So rev-vdW-DF2 missed our pass mark (0.2 eV and 25%, with differences under 50% off and 85% right in sign). RPBE met it. Trends between faces are barely tested. No measured case had a halogen, a precursor or a large ligand, or was on Mo or a silicide.", "In all 26 whole reactions that were checked against tabulated enthalpies (of metal halides, carbonyls and RuO₄), all four methods put the way from the gaseous precursor to the film too far uphill, by a mean 1.6 to 1.9 eV a molecule (47% to 57% of the mean size). Their spread doesn't show this error, and how it's shared among the steps is unknown.", "A random 162 steps were searched again on PET-MAD alone, about three times as hard and from another seed. In rev-vdW-DF2 its top was over 0.1 eV lower (about 14% of a typical barrier) in 24, and that much higher in 11. Only 10 of the lower ones were converged saddles that lead to the products, and those were at most 0.5 eV lower.", "As a test of the program alone, VASP made r²SCAN+rVV10 single points on the same structures for 1099 steps of smaller fragments without spin. Its barriers differed from our DFT code's by a mean 0.004 eV (0.6% of their mean size), and by at most 0.03."], "outcome": "The top is a saddle that was converged on DFT's forces, with a negative curvature along its mode. DFT relaxations from its two sides gave the structures before and after it. Those could stop at 0.05 eV/Å, so either may be a shelf and no true minimum.", "top_above_the_reactants_eV": {"rev-vdW-DF2": 1.5, "r²SCAN+rVV10": 1.69, "optB88-vdW": 1.5, "RPBE": 1.63, "range": "0.19 eV, 12% of their mean size (0.19 eV without RPBE)"}, "reaction_energy_eV": {"rev-vdW-DF2": 0.37, "r²SCAN+rVV10": 0.42, "optB88-vdW": 0.42, "RPBE": 0.52, "range": "0.15 eV, 35% of their mean size (0.05 eV without RPBE)", "signs": "agree"}, "rates": {"about": "By transition-state theory, at kT/h over the highest in free energy of the top and the two sides, with no tunnelling, diffusion or count of equivalent paths. Where two fragments meet, a constant is per site, and is to be multiplied by both coverages. The adsorbate's atoms vibrate harmonically on a rigid slab, with imaginary modes and those under 50 cm⁻¹ raised to that, which understates the entropy of what is loosely bound.", "°C": [200, 300, 400], "forward": {"rev-vdW-DF2_zero_point_change_to_the_top_eV": -0.01, "rev-vdW-DF2_prefactor_over_the_top_at_300_°C_per_s": "6.2e+12", "log10_rate_constant_per_s": {"rev-vdW-DF2": [-3.1, -0.3, 1.7], "r²SCAN+rVV10": [-5.1, -2.0, 0.2], "optB88-vdW": [-3.1, -0.3, 1.7], "RPBE": [-4.4, -1.4, 0.7], "range": [2.0, 1.7, 1.5], "range_without_RPBE": [2.0, 1.7, 1.5]}}, "backward": {"rev-vdW-DF2_zero_point_change_to_the_top_eV": -0.02, "rev-vdW-DF2_prefactor_over_the_top_at_300_°C_per_s": "1.6e+13", "log10_rate_constant_per_s": {"rev-vdW-DF2": [1.3, 3.4, 4.9], "r²SCAN+rVV10": [-0.2, 2.2, 3.8], "optB88-vdW": [1.8, 3.9, 5.3], "RPBE": [1.5, 3.6, 5.1], "range": [2.0, 1.7, 1.5], "range_without_RPBE": [2.0, 1.7, 1.5]}}}, "in_rev-vdW-DF2": {"apart": {"Ta(CH3)2NCl2*": "Ta to 1 N and 2 Ta; Cl to 1 Ta (×2); N to 2 Ta", "Ta(CH3)2Cl2*": "Ta to 2 N and 3 Ta; C to 1 Ta; H to 1 Ta; Cl to 1 Ta; Cl to 2 Ta", "N*": "N to 3 Ta"}, "along_the_path": {"before": {"eV_against_the_top_on_the_structures_mesh": -1.38, "parting_Ta1–N12_Å": 1.94, "bonded": "Ta to 2 N and 4 Ta; Cl to 2 Ta; Cl to 1 Ta; N to 2 Ta"}, "top": {"eV_against_the_top_on_the_structures_mesh": 0.0, "parting_Ta1–N12_Å": 3.08, "bonded": "Ta to 2 N and 3 Ta; Cl to 2 Ta; Cl to 1 Ta; N to 3 Ta"}, "after": {"eV_against_the_top_on_the_structures_mesh": -0.06, "parting_Ta1–N12_Å": 3.68, "bonded": "Ta to 2 N and 3 Ta; Cl to 2 Ta; Cl to 1 Ta; N to 3 Ta"}}, "at_the_top": {"bonds_to_the_slab_Å": {"Ta1–N(s)": [2.07, 2.38], "Ta1–Ta(s)": [2.97, 3.34, 3.36], "Cl10–Ta(s)": [2.67, 2.75], "Cl11–Ta(s)": [2.67], "N12–Ta(s)": [1.98, 2.19, 2.33]}, "own_bonds_Å": {"Ta1–C2": 2.16, "Ta1–C6": 2.19, "Ta1–Cl10": 2.59, "Ta1–Cl11": 2.51}, "bader_charge_e": -1.4, "bader_charges_e": {"Ta1": 2.12, "C2": -0.44, "C6": -0.4, "Cl10": -0.66, "Cl11": -0.63, "N12": -1.4}, "work_function_eV": {"clean": 4.28, "with_it": 4.51}, "d_band_centre_of_the_bonded_atoms_when_clean_eV": 0.92, "largest_move_of_a_slab_atom_Å": 0.21, "wavenumbers_cm-1": "96i 46 67 77 114 135 149 167 182 194 217 227 238 262 272 310 403 468 505 559 588 594 613 663 1149 1168 1358 1370 1381 1393 2896 2912 2966 2982 2998 3032", "structure_Å": "Ta1 0.00 0.00 1.36; C2 -0.94 1.39 2.72; H3 -0.35 1.38 3.66; H4 -1.97 1.10 2.94; H5 -0.93 2.42 2.33; C6 -0.54 -1.47 2.89; H7 -0.01 -1.25 3.83; H8 -1.62 -1.38 3.08; H9 -0.33 -2.52 2.62; Cl10 2.05 -1.59 1.29; Cl11 1.97 1.48 1.81; N12 -2.74 1.02 0.37; Ta(s) -1.43 0.28 -1.22; Ta(s) 0.59 -2.42 -0.89; N(s) 0.62 0.83 -0.78; Ta(s) 2.79 0.30 -0.45; N(s) -0.92 -1.36 0.10; Ta(s) -4.65 0.30 -0.75; Ta(s) -2.68 2.80 -0.48"}}, "run_times": ["a search for a fragment's poses with the learned potential PET-MAD (108 atoms): 900 s on 16 vCPUs (AMD EPYC).", "a search for a step's saddles with the learned potential PET-MAD (108 atoms): 1,794 s on 16 vCPUs (AMD EPYC).", "rev-vdW-DF2 search for a saddle and its ends in our DFT code, with the learned potential PET-MAD choosing the steps, 2 runs (108 atoms): 4,116 to 6,378 s each on 16 vCPUs (Intel Xeon).", "rev-vdW-DF2 relaxation of a slab in our DFT code (96 atoms): 72 s on 16 vCPUs (AMD EPYC).", "rev-vdW-DF2 single point on a slab in our DFT code, with a search for lower electronic states, 3 runs (96 to 108 atoms): 88 to 797 s each on 16 vCPUs (AMD EPYC, Intel Xeon).", "r²SCAN+rVV10 single point on a slab in our DFT code, with a search for lower electronic states, 2 runs (96 to 108 atoms): 280 to 452 s each on 16 vCPUs (AMD EPYC, Intel Xeon).", "optB88-vdW single point on a slab in our DFT code, with a search for lower electronic states, 2 runs (96 to 108 atoms): 127 to 142 s each on 16 vCPUs (AMD EPYC, Intel Xeon).", "RPBE single point on a slab in our DFT code, with a search for lower electronic states, 2 runs (96 to 108 atoms): 103 to 143 s each on 16 vCPUs (AMD EPYC, Intel Xeon).", "searches for saddles and their ends with a learned potential, and not DFT (108 atoms): 41 s on one shared H100.", "rev-vdW-DF2 force constants of an adsorbate by finite differences in our DFT code, 2 runs (108 atoms): 1,284 to 1,923 s each on 16 vCPUs (Intel Xeon)."]}